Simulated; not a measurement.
{"material": "monolayer SnS on HfTe₂", "family": "contacts to monolayer semiconductors", "design": {"channel": "SnS", "contact": "HfTe2", "face": null}, "system": "monolayer SnS on HfTe₂", "channel": "SnS", "contact": "HfTe₂", "contact_structure": "1T", "contact_face": "(0001)", "method": "One unstrained sheet on a slab of the contact, relaxed in r²SCAN+rVV10 by our DFT code, with 0.1 eV of Gaussian smearing, from a structure that the learned potential PET-MAD had chosen and relaxed. The free sheet's HSE06 band edges, with spin–orbit shifts from r²SCAN in VASP, are placed by the electrostatic potential at the sheet's innermost atoms. The values are the cells' weighted mean.", "check_against_measurements": {"summary": "Against published spectra of 18 monolayers on clean conductors (such as those of Bruix et al.), hole barriers were 0.20 eV off (root mean square, and 0.64 at worst), and the change from one channel to another 0.13 eV off, while three monolayer transistors' electron barriers (Xing et al. and Liu et al.) were 0.16 to 0.63 eV under the calculated ones. The change from one contact to another is much less sure: in those spectra it was 0.23 eV off, no better than predicting no change (0.20), and in devices, mostly of thicker flakes that were calculated as one sheet, it was 0.34 eV off against 0.42, a gain that rests on one laboratory's series, with only 5 of 14 large calculated changes measured at half their size or more. One more measured contact gave no result, as its relaxation didn't settle. A later comparison, with one spectrum each of MoSSe, WSSe, PtTe₂, phosphorene, arsenene and PbI₂ (such as that of Sakano et al.), was worse: their hole barriers were 0.38 eV off (0.73 for phosphorene), and a change of channel 0.41 eV, against 0.73 for predicting none. Beyond those, only the dichalcogenides of Mo and W, PtSe₂, InSe and GaSe were compared. The other properties, the metallic compounds and most of the other contacts weren't.", "properties": {"electron barrier": {"bar": "missed, with an error of 0.23 eV in a change of contact in spectra, against 0.20 for predicting no change, though it met the bar in devices and, over all the spectra, for a change of channel", "least_change_taken_as_resolved": "0.45 eV"}, "hole barrier": {"bar": "missed, with an error of 0.23 eV in a change of contact in spectra, against 0.20 for predicting no change, though it met the bar in devices and, over all the spectra, for a change of channel", "least_change_taken_as_resolved": "0.45 eV"}}, "failed": {"a barrier's change between two contacts, against spectra": "an error in a change of 0.23 eV, against a bar of 0.40 and 0.20 for predicting no change, though it beat that against devices"}}, "limits": "This is an ideal, clean and static contact to an undoped sheet, unlike a metal that is evaporated straight onto one. The free sheet's edges are moved rigidly, which leaves out the contact's screening of the gap and the mixing of their states. Barriers read from transistors can be far lower. Only pure Fe, Co and Ni have spin, and no charge density wave is looked for, though a contact's free top layer can relax into one. The sheet can shift one thin slab's work function by up to about 0.3 eV.", "definitions": "The electron barrier is the sheet's conduction edge less the Fermi level, and the hole barrier the Fermi level less its valence edge. The spacing is between the two facing planes of atoms. The work of separation parts the two without letting either relax.", "free_sheet": {"structure": "puckered", "lattice_A": [3.959, 4.351], "ionisation_energy_eV": 5.134, "electron_affinity_eV": 2.996}, "values": {"electron_barrier_eV": 1.732, "hole_barrier_eV": 0.406, "work_function_of_slab_underside_eV": 4.875, "vacuum_level_change_on_adding_sheet_eV": -0.112, "rigid_work_of_separation_J_per_m2": 0.301, "spacing_between_outer_planes_A": 3.371}, "cells": [{"contact_thickness": "2 layers", "contact_strains": [0.0228, -0.0157], "area_A2": 206.71, "weight": 1, "values": {"electron_barrier_eV": 1.732, "hole_barrier_eV": 0.406, "work_function_of_slab_underside_eV": 4.875, "vacuum_level_change_on_adding_sheet_eV": -0.112, "rigid_work_of_separation_J_per_m2": 0.301, "spacing_between_outer_planes_A": 3.371}, "largest_force_eV_per_A": 0.005, "structure_from_learned_potential": {"cell_A": [[-7.919, 8.701, 0.0], [-11.878, -13.052, 0.0], [0.0, 0.0, 30.777]], "symbols": ["Sn", "Sn", "S", "S", "Sn", "Sn", "S", "S", "Sn", "Sn", "S", "S", "Sn", "Sn", "S", "S", "Sn", "Sn", "S", "S", "Sn", "Sn", "S", "S", "Sn", "Sn", "S", "S", "Sn", "Sn", "S", "S", "Sn", "Sn", "S", "S", "Sn", "Sn", "S", "S", "Sn", "Sn", "S", "S", "Sn", "Sn", "S", "S", "Te", "Te", "Te", "Te", "Te", "Te", "Te", "Te", "Te", "Te", "Te", "Te", "Te", "Te", "Te", "Hf", "Hf", "Hf", "Hf", "Hf", "Hf", "Hf", "Hf", "Hf", "Hf", "Hf", "Hf", "Hf", "Hf", "Hf", "Te", "Te", "Te", "Te", "Te", "Te", "Te", "Te", "Te", "Te", "Te", "Te", "Te", "Te", "Te", "Te", "Te", "Te", "Te", "Te", "Te", "Te", "Te", "Te", "Te", "Te", "Te", "Te", "Te", "Te", "Hf", "Hf", "Hf", "Hf", "Hf", "Hf", "Hf", "Hf", "Hf", "Hf", "Hf", "Hf", "Hf", "Hf", "Hf", "Te", "Te", "Te", "Te", "Te", "Te", "Te", "Te", "Te", "Te", "Te", "Te", "Te", "Te", "Te"], "positions_A": [[-25.228, -4.004, 20.791], [-23.268, -1.799, 23.705], [-25.25, -3.553, 23.338], [-23.288, -1.413, 21.163], [-21.293, -8.287, 20.914], [-19.304, -6.114, 23.718], [-21.29, -7.892, 23.475], [-19.34, -5.779, 21.153], [-21.311, -4.005, 20.776], [-19.306, -1.78, 23.626], [-21.283, -3.554, 23.321], [-19.315, -1.403, 21.076], [-21.312, 0.326, 20.696], [-19.321, 2.566, 23.587], [-21.291, 0.801, 23.237], [-19.305, 2.966, 21.04], [-17.346, -8.339, 20.839], [-15.334, -6.123, 23.62], [-17.325, -7.89, 23.377], [-15.378, -5.761, 21.062], [-17.371, -4.012, 20.711], [-15.348, -1.789, 23.577], [-17.33, -3.55, 23.251], [-15.341, -1.373, 21.034], [-17.329, 0.379, 20.695], [-15.377, 2.555, 23.636], [-17.344, 0.796, 23.253], [-15.337, 2.972, 21.088], [-17.32, 4.734, 20.707], [-15.37, 6.886, 23.732], [-17.336, 5.139, 23.275], [-15.323, 7.295, 21.193], [-13.392, -4.013, 20.647], [-11.401, -1.809, 23.622], [-13.376, -3.551, 23.193], [-11.362, -1.372, 21.088], [-13.341, 0.403, 20.76], [-11.41, 2.545, 23.7], [-13.384, 0.792, 23.32], [-11.387, 2.976, 21.156], [-13.359, 4.759, 20.848], [-11.409, 6.913, 23.777], [-13.375, 5.135, 23.423], [-11.394, 7.279, 21.221], [-9.364, 0.378, 20.797], [-7.442, 2.544, 23.726], [-9.417, 0.787, 23.348], [-7.457, 2.969, 21.187], [0.047, 0.083, 17.407], [-2.601, 2.988, 17.42], [-3.93, -0.792, 17.418], [-5.258, -4.576, 17.376], [-5.241, 5.9, 17.39], [-6.574, 2.115, 17.42], [-7.901, -1.662, 17.409], [-9.215, -5.441, 17.39], [-10.525, -9.204, 17.383], [-9.209, 5.008, 17.38], [-10.552, 1.235, 17.39], [-11.847, -2.529, 17.393], [-13.166, -6.284, 17.403], [-14.501, 0.367, 17.366], [-15.79, -3.394, 17.39], [-2.171, 0.74, 15.675], [-4.814, 3.633, 15.674], [-6.137, -0.13, 15.676], [-7.468, -3.897, 15.652], [-7.444, 6.539, 15.654], [-8.771, 2.748, 15.659], [-10.091, -1.009, 15.65], [-11.416, -4.769, 15.644], [-12.742, -8.539, 15.66], [-3.502, -3.029, 15.656], [-12.739, 1.884, 15.625], [-14.038, -1.882, 15.634], [-15.36, -5.64, 15.644], [-8.788, -7.679, 15.629], [-18.0, -2.751, 15.645], [-1.743, -1.495, 13.93], [-4.381, 1.395, 13.936], [-5.708, -2.365, 13.925], [-7.033, -6.137, 13.907], [-7.017, 4.292, 13.929], [-8.336, 0.522, 13.917], [-9.666, -3.244, 13.905], [-10.997, -7.015, 13.909], [-12.307, -10.786, 13.929], [-10.976, 3.432, 13.919], [-12.296, -0.351, 13.896], [-13.618, -4.118, 13.896], [-14.945, -7.892, 13.922], [-16.262, -1.22, 13.904], [-17.577, -4.986, 13.909], [0.0, 0.0, 10.487], [-2.64, 2.9, 10.487], [-3.959, -0.87, 10.487], [-5.279, -4.641, 10.487], [-5.279, 5.801, 10.487], [-6.599, 2.03, 10.487], [-7.919, -1.74, 10.487], [-9.238, -5.511, 10.487], [-10.558, -9.281, 10.487], [-9.238, 4.931, 10.487], [-10.558, 1.16, 10.487], [-11.878, -2.61, 10.487], [-13.198, -6.381, 10.487], [-14.518, 0.29, 10.487], [-15.837, -3.48, 10.487], [-2.2, 0.677, 8.745], [-4.839, 3.577, 8.745], [-6.159, -0.193, 8.745], [-7.479, -3.964, 8.745], [-7.479, 6.478, 8.745], [-8.798, 2.707, 8.745], [-10.118, -1.064, 8.745], [-11.438, -4.834, 8.745], [-12.758, -8.605, 8.745], [-3.519, -3.094, 8.745], [-12.758, 1.837, 8.745], [-14.078, -1.934, 8.745], [-15.397, -5.704, 8.745], [-8.798, -7.734, 8.745], [-18.037, -2.804, 8.745], [-1.76, -1.547, 7.0], [-4.399, 1.354, 7.0], [-5.719, -2.417, 7.0], [-7.039, -6.188, 7.0], [-7.039, 4.254, 7.0], [-8.359, 0.483, 7.0], [-9.678, -3.287, 7.0], [-10.998, -7.058, 7.0], [-12.318, -10.828, 7.0], [-10.998, 3.384, 7.0], [-12.318, -0.387, 7.0], [-13.638, -4.157, 7.0], [-14.958, -7.928, 7.0], [-16.277, -1.257, 7.0], [-17.597, -5.027, 7.0]]}, "structure_after_dft": {"cell_A": [[-7.919, 8.701, 0.0], [-11.878, -13.052, 0.0], [0.0, 0.0, 30.777]], "symbols": ["Sn", "Sn", "S", "S", "Sn", "Sn", "S", "S", "Sn", "Sn", "S", "S", "Sn", "Sn", "S", "S", "Sn", "Sn", "S", "S", "Sn", "Sn", "S", "S", "Sn", "Sn", "S", "S", "Sn", "Sn", "S", "S", "Sn", "Sn", "S", "S", "Sn", "Sn", "S", "S", "Sn", "Sn", "S", "S", "Sn", "Sn", "S", "S", "Te", "Te", "Te", "Te", "Te", "Te", "Te", "Te", "Te", "Te", "Te", "Te", "Te", "Te", "Te", "Hf", "Hf", "Hf", "Hf", "Hf", "Hf", "Hf", "Hf", "Hf", "Hf", "Hf", "Hf", "Hf", "Hf", "Hf", "Te", "Te", "Te", "Te", "Te", "Te", "Te", "Te", "Te", "Te", "Te", "Te", "Te", "Te", "Te", "Te", "Te", "Te", "Te", "Te", "Te", "Te", "Te", "Te", "Te", "Te", "Te", "Te", "Te", "Te", "Hf", "Hf", "Hf", "Hf", "Hf", "Hf", "Hf", "Hf", "Hf", "Hf", "Hf", "Hf", "Hf", "Hf", "Hf", "Te", "Te", "Te", "Te", "Te", "Te", "Te", "Te", "Te", "Te", "Te", "Te", "Te", "Te", "Te"], "positions_A": [[-25.233, -3.992, 20.781], [-23.256, -1.799, 23.685], [-25.244, -3.556, 23.323], [-23.294, -1.412, 21.14], [-21.293, -8.299, 20.883], [-19.299, -6.12, 23.668], [-21.287, -7.896, 23.43], [-19.35, -5.773, 21.101], [-21.326, -3.993, 20.74], [-19.288, -1.772, 23.568], [-21.275, -3.54, 23.274], [-19.313, -1.389, 21.015], [-21.32, 0.331, 20.647], [-19.315, 2.568, 23.526], [-21.289, 0.807, 23.177], [-19.304, 2.977, 20.97], [-17.36, -8.367, 20.787], [-15.336, -6.126, 23.562], [-17.328, -7.89, 23.312], [-15.388, -5.765, 20.999], [-17.387, -4.02, 20.642], [-15.342, -1.795, 23.503], [-17.328, -3.545, 23.17], [-15.335, -1.366, 20.957], [-17.321, 0.396, 20.629], [-15.372, 2.553, 23.569], [-17.339, 0.801, 23.178], [-15.331, 2.995, 21.019], [-17.324, 4.756, 20.637], [-15.376, 6.86, 23.721], [-17.34, 5.129, 23.204], [-15.321, 7.303, 21.19], [-13.406, -4.02, 20.566], [-11.407, -1.835, 23.581], [-13.381, -3.561, 23.106], [-11.359, -1.372, 21.05], [-13.323, 0.407, 20.693], [-11.414, 2.525, 23.653], [-13.39, 0.786, 23.245], [-11.391, 2.978, 21.109], [-13.356, 4.791, 20.801], [-11.402, 6.902, 23.758], [-13.371, 5.134, 23.372], [-11.392, 7.293, 21.207], [-9.353, 0.372, 20.754], [-7.444, 2.516, 23.723], [-9.425, 0.776, 23.301], [-7.461, 2.949, 21.184], [0.054, 0.094, 17.337], [-2.596, 2.981, 17.362], [-3.922, -0.797, 17.373], [-5.256, -4.584, 17.322], [-5.238, 5.911, 17.34], [-6.577, 2.116, 17.388], [-7.902, -1.677, 17.382], [-9.216, -5.459, 17.327], [-10.527, -9.205, 17.304], [-9.204, 5.022, 17.335], [-10.562, 1.242, 17.348], [-11.854, -2.536, 17.349], [-13.166, -6.291, 17.34], [-14.511, 0.37, 17.298], [-15.795, -3.385, 17.324], [-2.179, 0.73, 15.614], [-4.826, 3.638, 15.634], [-6.141, -0.138, 15.646], [-7.466, -3.911, 15.608], [-7.45, 6.537, 15.603], [-8.784, 2.757, 15.628], [-10.096, -1.008, 15.622], [-11.422, -4.771, 15.595], [-12.745, -8.547, 15.588], [-3.5, -3.044, 15.611], [-12.747, 1.88, 15.568], [-14.05, -1.879, 15.579], [-15.368, -5.639, 15.591], [-8.791, -7.684, 15.546], [-18.007, -2.755, 15.57], [-1.75, -1.506, 13.877], [-4.398, 1.387, 13.9], [-5.71, -2.367, 13.89], [-7.034, -6.137, 13.844], [-7.023, 4.279, 13.887], [-8.339, 0.519, 13.894], [-9.664, -3.242, 13.87], [-11.005, -7.017, 13.844], [-12.321, -10.797, 13.862], [-10.977, 3.424, 13.87], [-12.291, -0.358, 13.851], [-13.62, -4.124, 13.845], [-14.958, -7.9, 13.871], [-16.261, -1.231, 13.833], [-17.584, -4.997, 13.848], [0.0, 0.0, 10.588], [-2.64, 2.9, 10.588], [-3.959, -0.87, 10.588], [-5.279, -4.641, 10.588], [-5.279, 5.801, 10.588], [-6.599, 2.03, 10.588], [-7.919, -1.74, 10.588], [-9.238, -5.511, 10.588], [-10.558, -9.281, 10.588], [-9.238, 4.931, 10.588], [-10.558, 1.16, 10.588], [-11.878, -2.61, 10.588], [-13.198, -6.381, 10.588], [-14.518, 0.29, 10.588], [-15.837, -3.48, 10.588], [-2.2, 0.677, 8.851], [-4.839, 3.577, 8.851], [-6.159, -0.193, 8.851], [-7.479, -3.964, 8.851], [-7.479, 6.478, 8.851], [-8.798, 2.707, 8.851], [-10.118, -1.064, 8.851], [-11.438, -4.834, 8.851], [-12.758, -8.605, 8.851], [-3.519, -3.094, 8.851], [-12.758, 1.837, 8.851], [-14.078, -1.934, 8.851], [-15.397, -5.704, 8.851], [-8.798, -7.734, 8.851], [-18.037, -2.804, 8.851], [-1.76, -1.547, 7.108], [-4.399, 1.354, 7.108], [-5.719, -2.417, 7.108], [-7.039, -6.188, 7.108], [-7.039, 4.254, 7.108], [-8.359, 0.483, 7.108], [-9.678, -3.287, 7.108], [-10.998, -7.058, 7.108], [-12.318, -10.828, 7.108], [-10.998, 3.384, 7.108], [-12.318, -0.387, 7.108], [-13.638, -4.157, 7.108], [-14.958, -7.928, 7.108], [-16.277, -1.257, 7.108], [-17.597, -5.027, 7.108]]}}], "run_times": ["starting structure from the learned potential PET-MAD (138 atoms): 51 s on 16 vCPUs (AMD EPYC).", "r²SCAN+rVV10 relaxation in our DFT code (138 atoms): 5,469 s on 60 vCPUs (Intel Xeon).", "r²SCAN+rVV10 single point in our DFT code (138 atoms): 1,055 s on 60 vCPUs (Intel Xeon).", "r²SCAN+rVV10 single points on the whole and its two parts in our DFT code (138 atoms): 1,142 s on 60 vCPUs (Intel Xeon)."]}